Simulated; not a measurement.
{"material": "amorphous Si₅₀K₂₅P₂₅ oxide", "nominal_atomic_percent": {"K": 9.09, "O": 63.64, "P": 9.09, "Si": 18.18}, "how_its_cells_were_made": "The learned potential PET-MAD-S 1.6 cooled 6 melts of about 99 atoms (starting temperature 3500 to 4400 K) at 77 to 97 K/ps, with its pressure corrected to DFT's, to 45% of their starting temperature, and then to 300 K in a few ps. VASP, in r²SCAN+rVV10 without spin, then relaxed each glass's atoms and volume at 0 K. Springs kept the hot anions from pairing. So fast a quench leaves more disorder than a real glass has, and the composition may really crystallise or unmix.", "cell": "Number 5 of 6. One cell's values scatter about the glass's.", "atoms_in_the_cell": {"K": 9, "O": 63, "P": 9, "Si": 18}, "structure": {"method": "A learned potential's quench, last relaxed in r²SCAN+rVV10 by our DFT code.", "cubic_cell_side_angstrom": 11.353, "positions_angstrom": {"K": [[5.84, 5.78, 4.08], [6.35, 10.05, 5.31], [9.12, 8.58, 6.88], [1.76, 7.75, 0.5], [11.32, 1.64, 6.43], [6.61, 4.05, 8.48], [8.05, 1.09, 2.42], [3.17, 0.72, 2.74], [1.39, 8.7, 4.21]], "O": [[0.37, 2.04, 10.74], [7.31, 5.03, 1.69], [7.89, 9.58, 1.99], [0.27, 4.16, 7.33], [6.62, 8.12, 7.37], [2.11, 7.54, 8.67], [2.12, 5.79, 6.74], [8.72, 11.31, 6.52], [3.63, 9.03, 5.39], [11.13, 8.87, 8.78], [8.94, 2.51, 6.99], [11.22, 5.61, 5.21], [5.95, 2.41, 0.91], [7.13, 7.17, 0.14], [4.91, 4.57, 1.84], [7.55, 3.74, 10.92], [1.99, 0.11, 10.88], [10.8, 6.15, 8.16], [5.8, 10.78, 2.7], [3.24, 5.17, 9.06], [6.95, 2.46, 4.11], [5.38, 4.82, 10.88], [5.53, 7.92, 9.64], [0.82, 4.64, 9.93], [4.75, 1.9, 5.13], [8.69, 8.67, 4.26], [6.91, 0.32, 10.9], [1.21, 6.31, 3.16], [0.5, 2.52, 1.84], [3.99, 0.01, 6.57], [1.88, 9.79, 7.34], [1.34, 10.11, 2.03], [4.44, 9.3, 7.93], [10.45, 2.15, 3.94], [9.77, 3.18, 0.8], [9.35, 1.21, 10.82], [11.05, 9.64, 11.29], [0.47, 7.64, 6.57], [3.8, 0.13, 9.25], [6.7, 1.46, 6.47], [10.58, 0.41, 1.43], [9.3, 5.67, 0.12], [1.17, 3.79, 3.95], [2.34, 1.57, 5.49], [7.79, 0.99, 8.61], [5.99, 8.21, 2.94], [9.73, 4.0, 9.5], [5.81, 9.3, 0.65], [8.96, 10.22, 9.72], [3.96, 2.31, 7.45], [10.27, 9.28, 2.4], [3.48, 9.45, 10.78], [2.73, 5.11, 0.26], [10.63, 4.57, 2.98], [4.46, 7.02, 0.57], [4.5, 6.83, 7.63], [3.01, 2.91, 10.19], [11.27, 11.35, 9.2], [4.36, 0.4, 0.25], [8.84, 7.24, 2.18], [5.2, 2.04, 9.68], [6.03, 3.91, 6.0], [1.93, 1.51, 8.58]], "P": [[6.23, 2.57, 5.39], [3.64, 1.47, 6.16], [5.34, 8.06, 8.1], [3.44, 10.91, 10.63], [8.2, 1.23, 7.09], [6.23, 9.46, 2.17], [0.46, 5.24, 3.83], [8.9, 8.68, 2.8], [11.29, 3.04, 3.13]], "Si": [[1.04, 8.48, 7.83], [11.03, 4.63, 8.77], [9.11, 4.11, 11.0], [3.61, 1.85, 9.02], [11.26, 10.28, 1.46], [2.97, 6.32, 8.0], [5.68, 7.85, 11.26], [0.44, 5.86, 6.78], [8.13, 6.28, 1.05], [6.3, 4.04, 0.73], [8.28, 0.36, 10.02], [5.65, 1.35, 11.07], [10.58, 10.01, 9.79], [2.39, 4.38, 10.19], [4.29, 5.39, 0.61], [3.41, 9.82, 6.71], [10.59, 1.79, 0.52], [1.06, 0.96, 9.79]]}}, "density": {"method": "The volume that VASP's r²SCAN+rVV10 gave after the learned potential's quench.", "known_error": "It was 4% from the measured density (root mean square) in 45 oxide glasses and dense films.", "g_per_cm3": 2.43}, "thermal_conductivity": {"method": "Calculated by the harmonic theory of Allen and Feldman, in r²SCAN+rVV10 without spin, by our plane-wave PAW DFT code. That relaxed the cell's atoms again at its volume, to 0.003 eV/Å, and found its force constants by perturbation theory, at 500 eV and Γ. They were interpolated to 4×4×4 wavevectors, with the long-ranged forces of the Born charges. A mode's diffusivity sums its couplings to the others by the heat flux, and we gave that sum's delta function a Gaussian's standard deviation of 1.4 meV, which is four spacings of the lower half of the modes. The modes have Bose–Einstein statistics, and the structure is frozen at every temperature. Anharmonicity, the long free paths of sound waves, any electrons' heat and a film's interfaces are left out.", "known_error": "It usually reads low, and it failed its check on films. For about 55 bulk oxide glasses at room temperature, it gave a median 0.8 of the measured value, and 0.65 to 1.1 for eight in ten. About a quarter of those were measured as diffusivities, which we multiplied by our own heat capacities. For 19 oxide and nitride films the median was 0.8 too, but that range was 0.5 to 1.6, and it predicted the changes between one laboratory's films no better than assuming none. In–Zn and In–Ga–Zn oxides read 0.45 to 0.75, and no oxide of Hf or Zr could be checked. Other temperatures are nearly unchecked, and the cold values can be much lower still, as Si₃N₄'s was at 100 K.", "at_300_k_w_per_m_k": 0.543, "along_x_y_and_z_at_300_k_w_per_m_k": [0.648, 0.563, 0.42], "by_temperature_w_per_m_k": {"100 K": 0.298, "150 K": 0.39, "200 K": 0.456, "250 K": 0.505, "300 K": 0.543, "400 K": 0.597, "500 K": 0.632, "600 K": 0.656}}, "dielectric_response": {"method": "Perturbation theory in r²SCAN+rVV10 by our DFT code, on a shifted 2×2×2 mesh, with the ions' part from the harmonic modes at Γ. One soft mode can dominate that part in a cell.", "known_error": "These weren't themselves checked against measurements. In 356 oxide cells both constants were a median 2% above those of a method in VASP, whose static constant erred by about 25% against measured oxides. That one was 1.6 to 1.8 times too high for five of nine films with much La or Zr, and only 0.4 to 0.6 of the four highest measured constants, those of Nb₂O₅, SrTa₂O₆, LaLuO₃ and a bismuth borate.", "electronic_dielectric_constant": 2.24, "static_dielectric_constant": 5.84, "mean_born_charges_e": {"K": 1.2, "O": -1.54, "P": 3.24, "Si": 3.15}}, "run_times": ["r²SCAN+rVV10 relaxation, perturbation theory with a field and Allen–Feldman sums in our DFT code (99 atoms): 434 s on 16 vCPUs (AMD EPYC)."]}